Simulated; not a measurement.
{"formula": "CsTc(O2)2NCl", "space_group": "P2_12_12_1", "property": "refractive index and optical absorption", "method": {"name": "r²SCAN by independent particles, moved to HSE06's gap, without excitons, local fields, phonons or spin–orbit coupling", "program": "dft", "known_error": "In our tests on 54 crystals with direct gaps over 1.2 eV, it missed the refractive index measured below the gap by 3% on average, while Abbe numbers were about a quarter too high, and absorption near the edge was often only half the measured."}, "notes": ["The onsets share the error of HSE06's gap. In our tests on 35 oxides of early transition metals to which it gave over 4 eV, HSE06's gap was always wider than the measured one, mostly an edge of absorption, by 1.0 eV on average.", "Coordinates of k are in the reciprocal axes of the conventional cell.", "The remaining notes are on the crystal's structure and ground state.", "The gap in r²SCAN is typically 20 to 30% too narrow, by our tests."], "values": {"refractive_index_at_long_wavelengths": 1.83, "electronic_permittivity": 3.36, "refractive_index_at_589_nm": 1.88, "refractive_index_at_589_nm_by_polarisation": {"along a": 1.89, "along b": 1.87, "along c": 1.87}, "birefringence_at_long_wavelengths": 0.021, "birefringence_at_589_nm": 0.026, "abbe_number": 26, "onset_of_direct_absorption_at_1_per_μm_eV": 4.17, "onset_above_band_gap_eV": 0.01, "onset_of_direct_absorption_at_10_per_μm_eV": 4.23, "direct_absorption_at_589_nm_per_μm": 0, "efficiency_of_an_ideal_solar_cell_0.5_μm_thick_by_direct_absorption_percent": 0.0}, "structure": {"cell": {"a": 6.402, "b": 8.626, "c": 11.426}, "sites": [["Cs", "4a", 0.218, 0.1196, 0.1734], ["Tc", "4a", 0.2081, 0.4225, 0.5565], ["O", "4a", 0.0665, 0.4584, 0.1271], ["O", "4a", 0.0872, 0.4247, 0.0058], ["O", "4a", 0.111, 0.2351, 0.4775], ["O", "4a", 0.1791, 0.3505, 0.3967], ["N", "4a", 0, 0.0232, 0.9198], ["Cl", "4a", 0.2136, 0.2756, 0.7309]], "relaxed_in": "r²SCAN", "starting_structure": "a measured one from the Crystallography Open Database"}, "ground_state": {"method": "r²SCAN", "program": "dft", "energy_above_hull_meV_per_atom": 592, "magnetic_order": "none"}, "notes_on_the_results": {"notes": ["Every transition is moved up by 1.32 eV, which makes the least direct gap 4.17 eV, as in HSE06. That is also its band gap.", "The transition across r²SCAN's least direct gap, at a point near k = (0, 0.22, 0), is weak: its Kane energy 2|p|²/m is 0.06 eV, as a mean over polarisations (0.00 along a, 0.15 along b and 0.04 along c). Several states lie at each end, and the Kane energy is summed over those at one end. The first transition at that point whose mean Kane energy is 1 eV or more lies 2.25 eV higher. But absorption is strong just above that gap, so the transition across the least direct gap doesn't describe the edge.", "The polarisations' onsets lie close together: their spread, from where one reaches 1 per μm to where all do, is 0.03 eV.", "Up to 11 eV, the mean ε₂, smoothed by 0.1 eV, has 6 peaks, of which the lowest in energy and the most prominent are 2.3 at 4.4 eV, 4.6 at 7.0 eV, 3.8 at 8.0 eV and 4.3 at 9.7 eV."]}, "run_times": {"this_property": ["HSE06 single point with band energies (32 atoms, 18 k-points, bands at 7 k-points): 68 s on 32 vCPUs (Intel Xeon).", "r²SCAN single point with independent-particle optics (32 atoms, 36 k-points, 18-point k-mesh for the optics, 262 bands, k·p interpolation between the k-points): 3.8 min on 4 vCPUs (Intel Xeon).", "r²SCAN single point with independent-particle optics (32 atoms, 36 k-points, 1 k-point for the optics, 77 empty bands): 55 s on 16 vCPUs (Intel Xeon).", "Together these used 66 vCPU-minutes."]}}